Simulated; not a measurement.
{"material": "amorphous Si₁O₀.₄₄N₁.₀₄ on InAlAs₂", "family": "amorphous insulators on silicon, germanium and other cubic channels", "design": {"channel": "InAlAs2", "host": "Si", "guest": null, "share": 0.2, "nitrogen": 0.7}, "what": "one periodic stack of amorphous Si₁O₀.₄₄N₁.₀₄ and InAlAs₂(001), with two interfaces", "formula": "Al24In24As40N82O35Si73", "method": "A stack is periodic, with two abrupt interfaces on InAlAs₂(001), and has no native oxide, interlayer, hydrogen or fixed charge. Both of the channel's faces end in Al and In. The insulator has just enough extra anions to take the electrons of the faces' cut bonds. The channel is an unstrained, ordered cell of eight atoms, and not a random alloy. The insulator was melted and quenched between the faces by the learned potential PET-MAD, with every mass set to 25 u, under restraints that keep the channel whole, its back bonds free of anions, the anions apart and the film unpolarised. Then r²SCAN relaxed it for up to about eight steps at one k-point, with the channel's inner planes held, and lined up the two sides by the potentials at their atoms. The insulator's edges are medians over 5 cells of the glass alone, which PET-MAD quenched and r²SCAN relaxed. They are from PBE0 with 1/ε∞ of exact exchange, in one snapshot of PET-MAD's zero-point and 300 K vibrations. The channel's edges are HSE06's at r²SCAN's lattice, with the valence edge raised as spin–orbit coupling raises r²SCAN's. The code is our DFT code, but for the channel's lattice and spin–orbit shift and the glass's ε∞, which are VASP's.", "check_against_measurements": {"summary": "This method failed its check, against internal photoemission from one group on 12 channels and photoemission from seven groups on silicon. Between channels, a change in the insulator's conduction edge over the channel's valence edge was 0.68 eV off (root mean square), where 0.5 was allowed and predicting no change gives 0.70. A change of insulator was 0.69 eV off for electrons, against 0.64, and 0.87 for holes, against 0.92. Without silica, both were about twice as far off as predicting no change. Against internal photoemission, the conduction edges of insulators other than silica lay 0.5 eV too low on silicon, on average, and 0.5 eV too high on germanium. Barriers for holes were 0.7 eV too high on average, and Al₂O₃'s and HfO₂'s on silicon 0.9 to 2.3 eV too high. Nine of the alloy channels weren't compared, SiGe among them. The channel's gap, which the barrier for electrons subtracts, is unchecked, as are the density, the permittivity and the bonds.", "properties": {}}, "caveats": ["The potential feels no long-range field, and it sets where the ions near the interface end up, and so the interface's dipole. Melting eight pairs again in r²SCAN moved their mean barriers by up to 0.7 eV, and the standard errors leave that out.", "A stack has a gap if r²SCAN gives it over 0.3 eV at its one k-point. The others are averaged in, and the mean is unsound if they are the majority.", "By our own rule, a cell is partly crystallised if its cations' strongest Bragg peak is over half a perfect crystal's. Glassy ones have 0.15 to 0.4 of it, and some lie between.", "The hybrid's gaps of these glasses can miss those of real films by about 2 eV either way. Silica's is 9.9 eV against a measured 8.9 (Afanas'ev and Stesmans, 2000)."], "this_stack": {"electron_barrier_ev": 2.439, "hole_barrier_ev": 1.988, "r2scan_gap_at_one_k_point_ev": 0.047}, "mean_of_all_stacks": {"electron_barrier_ev": 2.588, "hole_barrier_ev": 1.84, "percent_with_a_gap": 50.0}, "partly_crystallised": false, "strongest_bragg_peak_of_the_cations": 0.131, "mean_atom_of_the_channel_faces": {"bonds_to_insulator_anions": 2.0, "bonds_to_insulator_cations": 0.375, "bonds_along_the_face": 0.0, "share_with_under_four_bonds": 0.0}, "largest_force_left_ev_angstrom": 0.113, "quench_ps": 13.8, "structure_from_learned_potential": {"lattice_angstrom": [[11.771, 0.0, 0.0], [0.0, 11.771, 0.0], [0.0, 0.0, 33.156]], "sites_fractional": [["Al", 0.9828, 0.9943, 0.452], ["In", 0.2713, 0.2319, 0.4403], ["Al", 0.0524, 0.5385, 0.4389], ["In", 0.2645, 0.7732, 0.4376], ["Al", 0.5497, 0.0414, 0.4488], ["In", 0.7722, 0.266, 0.4427], ["Al", 0.543, 0.564, 0.4396], ["In", 0.7853, 0.7514, 0.4444], ["As", 0.1188, 0.3642, 0.3981], ["As", 0.4162, 0.1259, 0.398], ["As", 0.1242, 0.9042, 0.399], ["As", 0.3925, 0.6352, 0.3952], ["As", 0.62, 0.3886, 0.4033], ["As", 0.8923, 0.1266, 0.3996], ["As", 0.6276, 0.8796, 0.4059], ["As", 0.9016, 0.6233, 0.3954], ["Al", 0.0011, 0.2515, 0.3542], ["In", 0.2637, 0.0119, 0.3541], ["Al", 0.0116, 0.7619, 0.3561], ["In", 0.2509, 0.4964, 0.3552], ["Al", 0.5128, 0.2621, 0.3548], ["In", 0.7528, 0.0029, 0.3564], ["Al", 0.5098, 0.7627, 0.3554], ["In", 0.7559, 0.5045, 0.3551], ["As", 0.1142, 0.125, 0.3106], ["As", 0.3858, 0.375, 0.3106], ["As", 0.1142, 0.625, 0.3106], ["As", 0.3858, 0.875, 0.3106], ["As", 0.6142, 0.125, 0.3106], ["As", 0.8858, 0.375, 0.3106], ["As", 0.6142, 0.625, 0.3106], ["As", 0.8858, 0.875, 0.3106], ["Al", 0.0, 0.0, 0.2663], ["In", 0.25, 0.25, 0.2663], ["Al", 0.0, 0.5, 0.2663], ["In", 0.25, 0.75, 0.2663], ["Al", 0.5, 0.0, 0.2663], ["In", 0.75, 0.25, 0.2663], ["Al", 0.5, 0.5, 0.2663], ["In", 0.75, 0.75, 0.2663], ["As", 0.1142, 0.375, 0.2219], ["As", 0.3858, 0.125, 0.2219], ["As", 0.1142, 0.875, 0.2219], ["As", 0.3858, 0.625, 0.2219], ["As", 0.6142, 0.375, 0.2219], ["As", 0.8858, 0.125, 0.2219], ["As", 0.6142, 0.875, 0.2219], ["As", 0.8858, 0.625, 0.2219], ["Al", 0.0, 0.25, 0.1775], ["In", 0.25, 0.0, 0.1775], ["Al", 0.0, 0.75, 0.1775], ["In", 0.25, 0.5, 0.1775], ["Al", 0.5, 0.25, 0.1775], ["In", 0.75, 0.0, 0.1775], ["Al", 0.5, 0.75, 0.1775], ["In", 0.75, 0.5, 0.1775], ["As", 0.1142, 0.125, 0.1331], ["As", 0.3858, 0.375, 0.1331], ["As", 0.1142, 0.625, 0.1331], ["As", 0.3858, 0.875, 0.1331], ["As", 0.6142, 0.125, 0.1331], ["As", 0.8858, 0.375, 0.1331], ["As", 0.6142, 0.625, 0.1331], ["As", 0.8858, 0.875, 0.1331], ["Al", 0.0038, 0.9947, 0.0918], ["In", 0.2572, 0.2416, 0.0887], ["Al", 0.9904, 0.5094, 0.0899], ["In", 0.2544, 0.7478, 0.0872], ["Al", 0.4928, 0.003, 0.0844], ["In", 0.7494, 0.2527, 0.0872], ["Al", 0.5081, 0.4964, 0.0882], ["In", 0.7368, 0.7574, 0.0866], ["As", 0.111, 0.3777, 0.0531], ["As", 0.3831, 0.1316, 0.0342], ["As", 0.1142, 0.8791, 0.0459], ["As", 0.4083, 0.6335, 0.0474], ["As", 0.6237, 0.3809, 0.0394], ["As", 0.8919, 0.1184, 0.0501], ["As", 0.5836, 0.8656, 0.0372], ["As", 0.8739, 0.6298, 0.0437], ["Al", 0.0069, 0.2573, 0.0072], ["In", 0.1935, 0.0415, 0.9972], ["Al", 0.978, 0.7692, 0.0018], ["In", 0.282, 0.4776, 0.019], ["Al", 0.4941, 0.2826, 0.9905], ["In", 0.7528, 0.9799, 0.012], ["Al", 0.4665, 0.7253, 0.9754], ["In", 0.7217, 0.5445, 0.9913], ["Si", 0.6547, 0.7769, 0.8401], ["N", 0.8734, 0.8727, 0.9799], ["N", 0.2269, 0.5422, 0.9668], ["O", 0.2219, 0.3294, 0.7419], ["N", 0.7464, 0.6752, 0.592], ["Si", 0.5177, 0.3788, 0.6353], ["Si", 0.6668, 0.0264, 0.6838], ["N", 0.4662, 0.3813, 0.5852], ["N", 0.5125, 0.4953, 0.8931], ["N", 0.0756, 0.103, 0.6355], ["Si", 0.1305, 0.1339, 0.518], ["O", 0.3276, 0.9441, 0.7172], ["O", 0.4509, 0.892, 0.608], ["N", 0.1376, 0.6804, 0.8059], ["N", 0.9282, 0.8537, 0.4628], ["Si", 0.5744, 0.6334, 0.9125], ["O", 0.1268, 0.2751, 0.5194], ["N", 0.5767, 0.6171, 0.9631], ["Si", 0.634, 0.117, 0.5184], ["N", 0.8329, 0.2759, 0.5035], ["N", 0.3048, 0.1458, 0.7771], ["Si", 0.0475, 0.1266, 0.9355], ["O", 0.517, 0.0566, 0.7559], ["Si", 0.2863, 0.3706, 0.8554], ["Si", 0.5563, 0.6246, 0.6779], ["N", 0.1371, 0.9271, 0.7633], ["O", 0.8555, 0.2318, 0.8409], ["O", 0.8837, 0.179, 0.7589], ["Si", 0.2336, 0.5776, 0.5667], ["Si", 0.8139, 0.2188, 0.9527], ["N", 0.8851, 0.7442, 0.6589], ["N", 0.8177, 0.3252, 0.5841], ["O", 0.2269, 0.4716, 0.8294], ["Si", 0.9836, 0.6838, 0.6902], ["Si", 0.4308, 0.3906, 0.926], ["O", 0.5005, 0.5051, 0.6576], ["N", 0.2095, 0.0011, 0.8453], ["O", 0.7848, 0.8001, 0.8222], ["N", 0.7044, 0.0719, 0.7984], ["O", 0.3196, 0.7566, 0.9667], ["Si", 0.3826, 0.0409, 0.7496], ["O", 0.661, 0.354, 0.8421], ["N", 0.2574, 0.1093, 0.4923], ["N", 0.6557, 0.8992, 0.5892], ["Si", 0.8037, 0.6423, 0.6347], ["Si", 0.8091, 0.0617, 0.762], ["Si", 0.0026, 0.5611, 0.5266], ["Si", 0.2499, 0.197, 0.7329], ["O", 0.9293, 0.1873, 0.6823], ["Si", 0.6603, 0.3895, 0.7875], ["N", 0.5647, 0.4933, 0.801], ["Si", 0.3602, 0.2028, 0.8199], ["N", 0.8107, 0.3149, 0.9127], ["Si", 0.2312, 0.5744, 0.7975], ["Si", 0.8834, 0.1457, 0.5218], ["N", 0.9004, 0.4864, 0.55], ["O", 0.5567, 0.7474, 0.6522], ["Si", 0.3737, 0.4405, 0.5015], ["O", 0.3242, 0.9429, 0.548], ["Si", 0.0246, 0.7103, 0.8386], ["Si", 0.8574, 0.5236, 0.8176], ["Si", 0.707, 0.2474, 0.5996], ["O", 0.0396, 0.0889, 0.8172], ["N", 0.9921, 0.363, 0.739], ["Si", 0.3576, 0.6779, 0.7317], ["N", 0.9471, 0.6909, 0.8836], ["N", 0.7616, 0.053, 0.5352], ["N", 0.8946, 0.9457, 0.7694], ["Si", 0.2772, 0.8616, 0.753], ["N", 0.5062, 0.0478, 0.5033], ["Si", 0.9151, 0.427, 0.597], ["Si", 0.429, 0.6917, 0.5191], ["N", 0.1125, 0.1985, 0.9727], ["N", 0.5048, 0.2628, 0.9334], ["N", 0.8024, 0.3725, 0.7046], ["N", 0.0428, 0.1584, 0.8851], ["N", 0.3931, 0.1312, 0.5674], ["Si", 0.1229, 0.4113, 0.7255], ["O", 0.7236, 0.1156, 0.6155], ["O", 0.4137, 0.4064, 0.9757], ["Si", 0.0332, 0.0938, 0.683], ["N", 0.7143, 0.0935, 0.7232], ["Si", 0.6565, 0.7621, 0.573], ["Si", 0.1497, 0.1318, 0.8519], ["Si", 0.2663, 0.8178, 0.5252], ["N", 0.2796, 0.3922, 0.4671], ["O", 0.0979, 0.6025, 0.5594], ["N", 0.9743, 0.9582, 0.6912], ["N", 0.5648, 0.7242, 0.8079], ["O", 0.6871, 0.1644, 0.9621], ["N", 0.3652, 0.1501, 0.7085], ["Si", 0.1697, 0.3943, 0.6257], ["Si", 0.1977, 0.1336, 0.6108], ["Si", 0.5157, 0.9055, 0.8985], ["N", 0.3612, 0.9233, 0.7885], ["N", 0.177, 0.6346, 0.9021], ["N", 0.6601, 0.3478, 0.6372], ["Si", 0.8792, 0.8978, 0.8196], ["N", 0.624, 0.2285, 0.5548], ["O", 0.0936, 0.6589, 0.6619], ["O", 0.2982, 0.6273, 0.6909], ["Si", 0.571, 0.8873, 0.6359], ["N", 0.9399, 0.6292, 0.804], ["N", 0.5685, 0.6991, 0.5396], ["Si", 0.698, 0.0318, 0.8491], ["Si", 0.2014, 0.5733, 0.6622], ["N", 0.8596, 0.5059, 0.6361], ["N", 0.0347, 0.475, 0.918], ["N", 0.8394, 0.4946, 0.8649], ["O", 0.9306, 0.1505, 0.5682], ["N", 0.267, 0.4657, 0.536], ["Si", 0.5834, 0.1391, 0.9246], ["N", 0.8957, 0.9619, 0.6075], ["O", 0.4668, 0.3372, 0.5081], ["N", 0.4553, 0.2443, 0.6411], ["Si", 0.3527, 0.9704, 0.8361], ["Si", 0.8801, 0.4592, 0.7358], ["Si", 0.3744, 0.9964, 0.5922], ["Si", 0.0088, 0.8999, 0.7384], ["Si", 0.7632, 0.0038, 0.5854], ["N", 0.9426, 0.5794, 0.7229], ["N", 0.5283, 0.0113, 0.9309], ["Si", 0.5115, 0.6213, 0.7812], ["N", 0.6682, 0.6214, 0.4665], ["N", 0.5354, 0.0177, 0.6638], ["O", 0.0419, 0.383, 0.6072], ["N", 0.795, 0.4551, 0.7797], ["Si", 0.7531, 0.4359, 0.6624], ["N", 0.5056, 0.6482, 0.7258], ["N", 0.8473, 0.0062, 0.8529], ["N", 0.3143, 0.6955, 0.5534], ["N", 0.0666, 0.7122, 0.9621], ["Si", 0.8723, 0.8949, 0.6556], ["Si", 0.0318, 0.7702, 0.4836], ["N", 0.2412, 0.2753, 0.6087], ["N", 0.0279, 0.7594, 0.7314], ["Si", 0.7459, 0.2664, 0.8695], ["N", 0.156, 0.4387, 0.6766], ["N", 0.2378, 0.5248, 0.6153], ["Si", 0.5297, 0.429, 0.8462], ["N", 0.0133, 0.8548, 0.8309], ["N", 0.1364, 0.0768, 0.5667], ["Si", 0.6204, 0.142, 0.7626], ["Si", 0.1712, 0.3979, 0.5028], ["Si", 0.1859, 0.4928, 0.9219], ["Si", 0.109, 0.9519, 0.8125], ["N", 0.0827, 0.9851, 0.9441], ["N", 0.0011, 0.0924, 0.4956], ["O", 0.1286, 0.1401, 0.7149], ["N", 0.0589, 0.4791, 0.4896], ["N", 0.3718, 0.7948, 0.4892], ["Si", 0.416, 0.1162, 0.6639], ["O", 0.6966, 0.577, 0.6716], ["O", 0.1036, 0.6797, 0.4504], ["O", 0.4223, 0.0938, 0.8405], ["Si", 0.8014, 0.3843, 0.5362], ["N", 0.4202, 0.3332, 0.8377], ["Si", 0.898, 0.2634, 0.7205], ["N", 0.1377, 0.835, 0.5081], ["Si", 0.9447, 0.966, 0.9536], ["O", 0.9504, 0.6759, 0.5072], ["N", 0.6242, 0.9097, 0.8619], ["N", 0.3087, 0.0552, 0.6327], ["O", 0.3964, 0.8946, 0.873], ["N", 0.6851, 0.6793, 0.8811], ["Si", 0.6169, 0.5789, 0.5113], ["N", 0.6137, 0.2803, 0.7637], ["N", 0.6632, 0.4505, 0.5317], ["O", 0.509, 0.769, 0.9188], ["Si", 0.3717, 0.072, 0.5201], ["Si", 0.8144, 0.6239, 0.8925], ["O", 0.1416, 0.5326, 0.7551], ["N", 0.2334, 0.2409, 0.8443], ["N", 0.3587, 0.6045, 0.7774], ["Si", 0.2113, 0.6803, 0.9531], ["Si", 0.8914, 0.4409, 0.9127], ["N", 0.466, 0.5576, 0.4954], ["O", 0.6598, 0.1385, 0.4686], ["N", 0.8989, 0.102, 0.9436], ["Si", 0.0056, 0.0594, 0.5932], ["N", 0.7293, 0.9134, 0.6653], ["N", 0.8274, 0.5542, 0.9375], ["Si", 0.3849, 0.2578, 0.5957], ["Si", 0.0356, 0.6342, 0.9196], ["N", 0.2918, 0.4025, 0.9048], ["Si", 0.9344, 0.122, 0.852], ["Si", 0.0335, 0.6429, 0.7636], ["O", 0.8772, 0.3001, 0.9852], ["Si", 0.5561, 0.3541, 0.5451], ["N", 0.6675, 0.1476, 0.88]]}, "structure_after_r2scan": {"lattice_angstrom": [[11.771, 0.0, 0.0], [0.0, 11.771, 0.0], [0.0, 0.0, 33.156]], "sites_fractional": [["Al", 0.9741, 0.9842, 0.4527], ["In", 0.2605, 0.2196, 0.4413], ["Al", 0.0456, 0.5294, 0.44], ["In", 0.2571, 0.7637, 0.4381], ["Al", 0.5385, 0.033, 0.449], ["In", 0.7621, 0.2556, 0.444], ["Al", 0.5337, 0.5549, 0.4408], ["In", 0.7753, 0.7401, 0.4468], ["As", 0.1129, 0.3581, 0.3982], ["As", 0.4098, 0.1211, 0.398], ["As", 0.1187, 0.8963, 0.3996], ["As", 0.388, 0.6299, 0.3952], ["As", 0.6146, 0.3822, 0.4042], ["As", 0.8875, 0.1209, 0.4002], ["As", 0.6216, 0.8724, 0.4067], ["As", 0.8968, 0.6173, 0.3955], ["Al", 0.9952, 0.2463, 0.354], ["In", 0.258, 0.007, 0.3545], ["Al", 0.0066, 0.7576, 0.3562], ["In", 0.2461, 0.4921, 0.3556], ["Al", 0.5084, 0.2582, 0.3553], ["In", 0.7474, 0.9973, 0.357], ["Al", 0.5058, 0.7585, 0.3557], ["In", 0.75, 0.499, 0.3555], ["As", 0.1142, 0.125, 0.3106], ["As", 0.3858, 0.375, 0.3106], ["As", 0.1142, 0.625, 0.3106], ["As", 0.3858, 0.875, 0.3106], ["As", 0.6142, 0.125, 0.3106], ["As", 0.8858, 0.375, 0.3106], ["As", 0.6142, 0.625, 0.3106], ["As", 0.8858, 0.875, 0.3106], ["Al", 0.0, 0.0, 0.2663], ["In", 0.25, 0.25, 0.2663], ["Al", 0.0, 0.5, 0.2663], ["In", 0.25, 0.75, 0.2663], ["Al", 0.5, 0.0, 0.2663], ["In", 0.75, 0.25, 0.2663], ["Al", 0.5, 0.5, 0.2663], ["In", 0.75, 0.75, 0.2663], ["As", 0.1142, 0.375, 0.2219], ["As", 0.3858, 0.125, 0.2219], ["As", 0.1142, 0.875, 0.2219], ["As", 0.3858, 0.625, 0.2219], ["As", 0.6142, 0.375, 0.2219], ["As", 0.8858, 0.125, 0.2219], ["As", 0.6142, 0.875, 0.2219], ["As", 0.8858, 0.625, 0.2219], ["Al", 0.0, 0.25, 0.1775], ["In", 0.25, 0.0, 0.1775], ["Al", 0.0, 0.75, 0.1775], ["In", 0.25, 0.5, 0.1775], ["Al", 0.5, 0.25, 0.1775], ["In", 0.75, 0.0, 0.1775], ["Al", 0.5, 0.75, 0.1775], ["In", 0.75, 0.5, 0.1775], ["As", 0.1142, 0.125, 0.1331], ["As", 0.3858, 0.375, 0.1331], ["As", 0.1142, 0.625, 0.1331], ["As", 0.3858, 0.875, 0.1331], ["As", 0.6142, 0.125, 0.1331], ["As", 0.8858, 0.375, 0.1331], ["As", 0.6142, 0.625, 0.1331], ["As", 0.8858, 0.875, 0.1331], ["Al", 0.0032, 0.994, 0.0912], ["In", 0.2567, 0.2414, 0.0887], ["Al", 0.9898, 0.509, 0.0898], ["In", 0.2511, 0.7507, 0.0878], ["Al", 0.4927, 0.0025, 0.085], ["In", 0.7477, 0.253, 0.0878], ["Al", 0.5071, 0.4965, 0.088], ["In", 0.7367, 0.758, 0.0871], ["As", 0.1054, 0.3728, 0.0528], ["As", 0.3777, 0.1258, 0.0342], ["As", 0.1092, 0.8739, 0.0448], ["As", 0.4034, 0.634, 0.0475], ["As", 0.6172, 0.3749, 0.0395], ["As", 0.8859, 0.1158, 0.0504], ["As", 0.5801, 0.8608, 0.039], ["As", 0.8669, 0.6235, 0.0439], ["Al", 0.9977, 0.2524, 0.0067], ["In", 0.1868, 0.0372, 0.9964], ["Al", 0.9685, 0.7621, 0.0018], ["In", 0.28, 0.4727, 0.0197], ["Al", 0.4854, 0.2736, 0.9918], ["In", 0.7447, 0.9781, 0.012], ["Al", 0.4513, 0.7099, 0.9748], ["In", 0.7114, 0.5365, 0.992], ["Si", 0.6394, 0.7632, 0.8407], ["N", 0.8635, 0.8656, 0.9811], ["N", 0.2113, 0.5296, 0.9685], ["O", 0.2055, 0.3142, 0.7431], ["N", 0.7293, 0.6586, 0.5928], ["Si", 0.5029, 0.364, 0.6361], ["Si", 0.648, 0.009, 0.6864], ["N", 0.4529, 0.3665, 0.5859], ["N", 0.4983, 0.4812, 0.8942], ["N", 0.0613, 0.0875, 0.6365], ["Si", 0.1175, 0.1217, 0.5187], ["O", 0.315, 0.9271, 0.718], ["O", 0.4388, 0.8803, 0.6082], ["N", 0.1192, 0.6631, 0.8065], ["N", 0.9202, 0.8426, 0.4627], ["Si", 0.5609, 0.6191, 0.9128], ["O", 0.1151, 0.2629, 0.52], ["N", 0.5657, 0.6065, 0.9636], ["Si", 0.6217, 0.1048, 0.5186], ["N", 0.8206, 0.2639, 0.5045], ["N", 0.2894, 0.1315, 0.7782], ["Si", 0.035, 0.1194, 0.9359], ["O", 0.5004, 0.0407, 0.7567], ["Si", 0.2707, 0.3562, 0.8568], ["Si", 0.5404, 0.611, 0.6785], ["N", 0.122, 0.9112, 0.7638], ["O", 0.8394, 0.2181, 0.8417], ["O", 0.8681, 0.165, 0.7594], ["Si", 0.2201, 0.5649, 0.5677], ["Si", 0.8009, 0.2076, 0.9536], ["N", 0.8671, 0.7303, 0.6599], ["N", 0.804, 0.3127, 0.5849], ["O", 0.2109, 0.4558, 0.8303], ["Si", 0.9653, 0.6689, 0.6912], ["Si", 0.4182, 0.377, 0.9269], ["O", 0.4855, 0.4908, 0.6584], ["N", 0.193, 0.9873, 0.8459], ["O", 0.7679, 0.7877, 0.8224], ["N", 0.6883, 0.0588, 0.7997], ["O", 0.3057, 0.7424, 0.9661], ["Si", 0.366, 0.026, 0.7504], ["O", 0.645, 0.3391, 0.8432], ["N", 0.2444, 0.0964, 0.4927], ["N", 0.6435, 0.8853, 0.5899], ["Si", 0.7876, 0.6273, 0.6355], ["Si", 0.7933, 0.0482, 0.7632], ["Si", 0.9896, 0.5488, 0.5272], ["Si", 0.2329, 0.1818, 0.7342], ["O", 0.9125, 0.1712, 0.6826], ["Si", 0.6445, 0.3735, 0.7883], ["N", 0.5497, 0.4789, 0.8021], ["Si", 0.3446, 0.1887, 0.8209], ["N", 0.7938, 0.3018, 0.9135], ["Si", 0.2132, 0.558, 0.798], ["Si", 0.8701, 0.1332, 0.5227], ["N", 0.8875, 0.4744, 0.5508], ["O", 0.5412, 0.734, 0.6529], ["Si", 0.3614, 0.4285, 0.502], ["O", 0.3107, 0.9306, 0.5486], ["Si", 0.0063, 0.6962, 0.8385], ["Si", 0.8408, 0.5077, 0.8181], ["Si", 0.6931, 0.2339, 0.5997], ["O", 0.0237, 0.0748, 0.8179], ["N", 0.9759, 0.3477, 0.7387], ["Si", 0.3398, 0.6638, 0.7328], ["N", 0.9328, 0.6768, 0.8841], ["N", 0.7487, 0.0399, 0.5351], ["N", 0.879, 0.9325, 0.7702], ["Si", 0.2611, 0.8469, 0.7537], ["N", 0.4931, 0.0375, 0.5031], ["Si", 0.9009, 0.4144, 0.5978], ["Si", 0.4157, 0.679, 0.5199], ["N", 0.1023, 0.1934, 0.9722], ["N", 0.4926, 0.2494, 0.9351], ["N", 0.7851, 0.3569, 0.7051], ["N", 0.0268, 0.1479, 0.8852], ["N", 0.3804, 0.1184, 0.5679], ["Si", 0.1069, 0.3954, 0.7261], ["O", 0.7096, 0.1023, 0.6149], ["O", 0.4051, 0.397, 0.9766], ["Si", 0.017, 0.0782, 0.6839], ["N", 0.6974, 0.079, 0.7248], ["Si", 0.642, 0.7484, 0.5741], ["Si", 0.133, 0.118, 0.8522], ["Si", 0.2538, 0.8056, 0.5264], ["N", 0.2679, 0.3795, 0.4679], ["O", 0.0847, 0.5901, 0.5599], ["N", 0.9574, 0.9433, 0.6919], ["N", 0.5467, 0.7079, 0.8094], ["O", 0.675, 0.1505, 0.9639], ["N", 0.3464, 0.1339, 0.7093], ["Si", 0.1551, 0.3803, 0.6264], ["Si", 0.1822, 0.1192, 0.6115], ["Si", 0.5003, 0.8916, 0.8993], ["N", 0.3439, 0.9083, 0.7898], ["N", 0.1632, 0.6177, 0.9033], ["N", 0.645, 0.3334, 0.6371], ["Si", 0.8633, 0.8848, 0.8202], ["N", 0.611, 0.2158, 0.5547], ["O", 0.0753, 0.6423, 0.663], ["O", 0.2809, 0.6145, 0.6918], ["Si", 0.5582, 0.8748, 0.6367], ["N", 0.9204, 0.6154, 0.8046], ["N", 0.5538, 0.6859, 0.5407], ["Si", 0.6827, 0.0178, 0.8501], ["Si", 0.1848, 0.5589, 0.6631], ["N", 0.8442, 0.4915, 0.6372], ["N", 0.0194, 0.4611, 0.9193], ["N", 0.8267, 0.4802, 0.8656], ["O", 0.916, 0.1373, 0.5692], ["N", 0.255, 0.4543, 0.5366], ["Si", 0.5701, 0.1249, 0.9261], ["N", 0.8812, 0.9482, 0.6082], ["O", 0.4541, 0.3253, 0.5084], ["N", 0.4385, 0.2312, 0.6426], ["Si", 0.336, 0.9565, 0.8374], ["Si", 0.8635, 0.4432, 0.7362], ["Si", 0.3618, 0.9843, 0.5927], ["Si", 0.9925, 0.8849, 0.7391], ["Si", 0.7495, 0.9904, 0.5857], ["N", 0.9239, 0.5648, 0.7241], ["N", 0.5157, 0.9963, 0.9322], ["Si", 0.4934, 0.6045, 0.782], ["N", 0.6583, 0.611, 0.4682], ["N", 0.519, 0.0037, 0.6652], ["O", 0.0271, 0.369, 0.6081], ["N", 0.779, 0.4376, 0.7803], ["Si", 0.7369, 0.4211, 0.6627], ["N", 0.4882, 0.6337, 0.7268], ["N", 0.8318, 0.9922, 0.854], ["N", 0.3008, 0.6827, 0.5542], ["N", 0.0536, 0.7016, 0.9619], ["Si", 0.856, 0.8808, 0.6562], ["Si", 0.0226, 0.7583, 0.4844], ["N", 0.2261, 0.2611, 0.6093], ["N", 0.01, 0.7445, 0.7323], ["Si", 0.7303, 0.2517, 0.8705], ["N", 0.1417, 0.4237, 0.6774], ["N", 0.222, 0.5114, 0.6162], ["Si", 0.5141, 0.4144, 0.8472], ["N", 0.9972, 0.8406, 0.8311], ["N", 0.1206, 0.0644, 0.5674], ["Si", 0.603, 0.1265, 0.764], ["Si", 0.1595, 0.3858, 0.5035], ["Si", 0.1705, 0.4771, 0.9236], ["Si", 0.0934, 0.9374, 0.8129], ["N", 0.0723, 0.9786, 0.9446], ["N", 0.988, 0.0811, 0.4963], ["O", 0.1113, 0.1252, 0.7161], ["N", 0.0476, 0.4676, 0.4901], ["N", 0.3591, 0.7831, 0.4903], ["Si", 0.4, 0.1022, 0.6648], ["O", 0.6805, 0.5628, 0.6724], ["O", 0.0965, 0.6701, 0.4514], ["O", 0.4066, 0.0795, 0.8413], ["Si", 0.7879, 0.3721, 0.5373], ["N", 0.4048, 0.3189, 0.8394], ["Si", 0.8817, 0.2479, 0.7206], ["N", 0.1246, 0.8248, 0.5098], ["Si", 0.935, 0.9572, 0.9543], ["O", 0.9387, 0.6636, 0.5067], ["N", 0.608, 0.8954, 0.8625], ["N", 0.2943, 0.0415, 0.6329], ["O", 0.3798, 0.8823, 0.8746], ["N", 0.6707, 0.665, 0.8812], ["Si", 0.6052, 0.5669, 0.5129], ["N", 0.5924, 0.2647, 0.7655], ["N", 0.6495, 0.4375, 0.5326], ["O", 0.4939, 0.7538, 0.9185], ["Si", 0.359, 0.0599, 0.5206], ["Si", 0.8006, 0.6101, 0.8927], ["O", 0.124, 0.5165, 0.7556], ["N", 0.2181, 0.2267, 0.8452], ["N", 0.3414, 0.588, 0.7782], ["Si", 0.1965, 0.6675, 0.9531], ["Si", 0.876, 0.4268, 0.9136], ["N", 0.4538, 0.5462, 0.4955], ["O", 0.6486, 0.1275, 0.4687], ["N", 0.8869, 0.0922, 0.9447], ["Si", 0.9906, 0.0458, 0.5941], ["N", 0.7121, 0.9003, 0.6658], ["N", 0.8119, 0.5408, 0.9378], ["Si", 0.37, 0.2443, 0.5966], ["Si", 0.0213, 0.6204, 0.9199], ["N", 0.2777, 0.3875, 0.9065], ["Si", 0.9182, 0.1083, 0.8528], ["Si", 0.0145, 0.6273, 0.7641], ["O", 0.8659, 0.2921, 0.985], ["Si", 0.5424, 0.3411, 0.5457], ["N", 0.6528, 0.133, 0.8814]]}, "definitions": "The barrier for holes is the channel's valence edge less the insulator's, and that for electrons is the insulator's conduction edge less the channel's. By our own rule, the glass's valence edge passes over one filled level for every 20 anions, which in oxides usually puts it 0.2 to 0.7 eV under the highest, and with nitrogen can put it further. Its conduction edge passes over up to as many empty levels that are spread over fewer than ten atoms.", "run_times": ["r²SCAN and HSE06 on the channel's crystal in our DFT code (8 atoms): 322 s on 16 vCPUs (Intel Xeon).", "melt, quench and vibrations of the glass with PET-MAD, 6 runs (129 atoms): 2,822 to 3,154 s each on 4 vCPUs (AMD EPYC).", "r²SCAN relaxation of the glass in our DFT code, 5 runs (129 atoms): 83 to 142 s each on 16 vCPUs (AMD EPYC, Intel Xeon).", "levels of the glass in our DFT code, once with HSE06 and twice with dielectric-dependent PBE0, 5 runs (129 atoms): 141 to 441 s each on 16 vCPUs (AMD EPYC, Intel Xeon).", "r²SCAN relaxation of the glass in our DFT code, with no result: 363 s on 16 vCPUs (Intel Xeon).", "melt and quench of the insulator on the channel with PET-MAD, 10 runs (278 atoms): 518 to 1,858 s each on 16 vCPUs (AMD EPYC, Intel Xeon).", "r²SCAN relaxation of the stack in our DFT code, 10 runs (278 atoms): 185 to 518 s each on 16 vCPUs (AMD EPYC, Intel Xeon)."]}